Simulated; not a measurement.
{"formula": "Rb2TiSeS2", "space_group": "Cmcm", "property": "electric field gradients and quadrupole couplings", "method": {"name": "r²SCAN+rVV10", "program": "dft", "known_error": "In our tests on 74 crystals, 83 quadrupole couplings of various elements lay typically 10% from the measured ones, and within 25% four times in five, though small ones can be far off."}, "notes": ["The gradients are for atoms at rest. Vzz is the tensor's principal value of largest size. A coupling is the size of eQVzz/h, for the isotope's tabulated quadrupole moment Q (Stone, IAEA, INDC(NDS)-0833, 2021).", "The remaining notes are on the crystal's structure and ground state.", "The gap in r²SCAN+rVV10 is typically 20 to 30% too narrow, by our tests."], "caution": "Some of these results are doubtful; see the notes after them.", "structure": {"cell": {"a": 11.843, "b": 8.968, "c": 6.497}, "sites": [["Rb", "8g", 0.1584, 0.1719, 0.25], ["Ti", "4c", 0, 0.5772, 0.25], ["Se", "4c", 0, 0.8401, 0.25], ["S", "8e", 0.3639, 0, 0]], "relaxed_in": "r²SCAN+rVV10", "starting_structure": "a guess, made by putting other elements into another crystal's structure, and relaxing or resizing it with learned potentials"}, "values": {"sites": {"Rb": {"Vzz_1e21_V_per_m2": 3.58, "asymmetry": 0.88, "isotope": "87Rb", "quadrupole_coupling_size_MHz": 11.6, "highest_NQR_line_MHz": 6.48}, "Ti": {"Vzz_1e21_V_per_m2": 2.32, "asymmetry": 0.63, "Vzz_axis": "along b (towards a neighbouring Se)", "isotope": "49Ti", "quadrupole_coupling_size_MHz": 13.8, "highest_NQR_line_MHz": 2.84}, "Se": {"Vzz_1e21_V_per_m2": -0.26, "asymmetry": 0.42}, "S": {"Vzz_1e21_V_per_m2": -1.94, "asymmetry": 0.85, "isotope": "33S", "quadrupole_coupling_size_MHz": 3.25, "highest_NQR_line_MHz": 1.81}}}, "ground_state": {"method": "r²SCAN+rVV10", "program": "dft", "energy_above_hull_meV_per_atom": 0, "magnetic_order": "none"}, "notes_on_the_results": {"notes": ["Where the asymmetry is near 1, Vzz's sign and axis say little.", "The remaining notes are on the crystal's structure and ground state.", "Learned potentials relaxed some other structures of this formula and put them higher, and DFT didn't calculate them, so one may still be lower."]}, "run_times": {"this_property": ["r²SCAN+rVV10 single point with electric field gradients (12 atoms, 144 k-points): 36 s on 4 vCPUs (Intel Xeon)."]}}